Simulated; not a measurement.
{"formula": "Ag2ZnAl", "space_group": "Imm2", "property": "optical response and colour of a metal", "method": {"name": "r²SCAN", "program": "dft", "known_error": "In our tests on 21 metals, its reflectance near 633 nm missed the measured one by 4 percentage points in the median, but by 19 to 28 in copper, TiN and AuAl₂, and in an earlier test by 38 in VN."}, "notes": ["The spectrum is that of independent particles, without local fields or spin–orbit coupling. The free electrons' damping isn't calculated, but taken as 0.1 eV. The transitions between bands are smeared by 0.1 eV, and their lifetimes, which would smooth peaks and dips, are left out.", "A reflectance is a flat surface's at normal incidence, and the colour is that of its mirror reflection in daylight. They and ε are means over polarisations. The film is free-standing and has that mean ε, and the sunlight is AM1.5G. The sphere is far smaller than the wavelength, and a value for a range is a mean over photon energy.", "r²SCAN puts the filled d bands of Ag too high, so any transitions from them begin too low, in a true metal by some tenths of an eV.", "The lowest plasmon is taken as the first energy at which ε₁ rises through zero with an ε₂ under 2, or under 5 if that zero is sharp. The strongest peak of energy loss can lie far higher. Over 8 eV ε₁ often grazes zero, so the plasmon can be many eV wide, and another zero could have counted. Its energy hasn't been tested against measurement."], "structure": {"cell": {"a": 3.118, "b": 4.479, "c": 9.053}, "sites": [["Ag", "2a", 0, 0, 0], ["Ag", "2b", 0, 0.5, 0.2362], ["Zn", "2a", 0, 0, 0.4902], ["Al", "2b", 0, 0.5, 0.747]], "relaxed_in": "r²SCAN", "starting_structure": "a calculated one from the Alexandria database"}, "values": {"unscreened_plasma_energy_of_free_electrons_eV": 7.62, "least_unscreened_plasma_energy_over_polarisations_eV": 7.3, "polarisation_of_plasmon_and_onset": "none, as they are those of the mean ε", "lowest_plasmon_eV": 11.68, "interband_onset_eV": null, "reflectance_percent": {"450 nm": 66, "550 nm": 66, "633 nm": 67, "650 nm": 67}, "permittivity_at_633_nm": {"ε1": -12, "ε2": 26}, "interband_ε2": {"0.5 eV": 21, "0.75 eV": 24, "1 eV": 21, "1.25 eV": 18, "1.5 eV": 25, "2 eV": 25, "3 eV": 15, "5 eV": 2.6}, "plasmonic_quality_−ε1/ε2_at_633_nm": 0.45, "colour_CIELAB": {"L*": 85, "a*": 1, "b*": 0, "C*": 1}, "sunlight_absorbed_by_an_opaque_piece_percent": 29, "daylight_through_a_10_nm_film_percent": 17, "width_of_hyperbolic_range_eV": 0.0, "absorption_of_a_small_sphere_in_water_um2_per_um3": {"400 to 700 nm": 12, "700 to 1350 nm": 4.4}, "mean_interband_ε2_from_800_to_2500_nm": 22}, "ground_state": {"method": "r²SCAN", "program": "dft", "energy_above_hull_meV_per_atom": 31, "magnetic_order": "none"}, "notes_on_the_results": {"notes": ["The free electrons' plasma energy is 7.62 eV (7.4 along a, 8.1 along b and 7.3 along c). With the transitions between bands, the lowest plasmon lies at 11.68 eV, where the mean ε₁ rises through zero and ε₂, with the free electrons' part, is 1.5.", "Up to 8 eV, the mean ε₂ of the transitions between bands has local peaks of 24 at 0.8 eV and 29 at 1.7 eV. It is already over 1 at 0.3 eV, the lowest energy that is looked at, so no onset is given. A clear window, in which it stays under 1 just above the plasmon, is looked for only where the plasmon lies under 5 eV.", "The absorption of a small sphere of it in water has no strong, clear peak between 0.5 and 5 eV, but rises to 198 μm² per μm³ by 5 eV. The sphere's plasmon needs ε₁ near −3.5 and a small ε₂."]}, "run_times": {"this_property": ["r²SCAN single point with independent-particle optics (4 atoms, 960 k-points, 480-point k-mesh for the optics, 47 bands, k·p interpolation between the k-points): 57 s on 4 vCPUs (Intel Xeon)."]}}